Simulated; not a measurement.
{"formula": "Ba3Au2Sb2", "space_group": "C2/m", "property": "optical response and colour of a metal", "method": {"name": "r²SCAN+rVV10", "program": "dft", "known_error": "In our tests on 21 metals, its reflectance near 633 nm missed the measured one by 4 percentage points in the median, but by 19 to 28 in copper, TiN and AuAl₂, and in an earlier test by 38 in VN."}, "notes": ["The spectrum is that of independent particles, without local fields or spin–orbit coupling. The free electrons' damping isn't calculated, but taken as 0.1 eV. The transitions between bands are smeared by 0.1 eV, and their lifetimes, which would smooth peaks and dips, are left out.", "A reflectance is a flat surface's at normal incidence, and the colour is that of its mirror reflection in daylight. They and ε are means over polarisations. The film is free-standing and has that mean ε, and the sunlight is AM1.5G. The sphere is far smaller than the wavelength, and a value for a range is a mean over photon energy. The dip is the lowest clear local minimum from 390 to 750 nm, and its place is only rough.", "r²SCAN+rVV10 puts the filled d bands of Au too high, so any transitions from them begin too low, in a true metal by some tenths of an eV.", "The lowest plasmon is taken as the first energy at which ε₁ rises through zero with an ε₂ under 2, or under 5 if that zero is sharp. The strongest peak of energy loss can lie far higher. Over 8 eV ε₁ often grazes zero, so the plasmon can be many eV wide, and another zero could have counted. Its energy hasn't been tested against measurement."], "structure": {"cell": {"a": 12.142, "b": 4.943, "c": 8.414, "beta": 110.01}, "sites": [["Ba", "2a", 0, 0, 0], ["Ba", "4i", 0.1729, 0, 0.6522], ["Au", "4i", 0.3057, 0, 0.0617], ["Sb", "4i", 0.4652, 0, 0.664]], "relaxed_in": "r²SCAN+rVV10", "starting_structure": "a calculated one from the Alexandria database"}, "values": {"unscreened_plasma_energy_of_free_electrons_eV": 2.62, "least_unscreened_plasma_energy_over_polarisations_eV": 1.19, "polarisation_of_plasmon_and_onset": "in the direction in which the crystal conducts best", "lowest_plasmon_eV": 10.45, "interband_onset_eV": null, "reflectance_percent": {"450 nm": 37, "550 nm": 34, "633 nm": 31, "650 nm": 31}, "permittivity_at_633_nm": {"ε1": 7.0, "ε2": 8.0}, "dip_in_reflectance": {"wavelength_nm": 690, "reflectance_percent": 30}, "interband_ε2": {"0.5 eV": 16, "0.75 eV": 7.4, "1 eV": 10, "1.25 eV": 9.7, "1.5 eV": 9.2, "2 eV": 8.0, "3 eV": 10, "5 eV": 7.2}, "colour_CIELAB": {"L*": 65, "a*": -1, "b*": -4, "C*": 4}, "sunlight_absorbed_by_an_opaque_piece_percent": 62, "daylight_through_a_10_nm_film_percent": 42, "width_of_hyperbolic_range_eV": 0.43, "absorption_of_a_small_sphere_in_water_um2_per_um3": {"400 to 700 nm": 13, "700 to 1350 nm": 9.5}, "mean_interband_ε2_from_800_to_2500_nm": 10}, "ground_state": {"method": "r²SCAN+rVV10", "program": "dft", "energy_above_hull_meV_per_atom": 106, "magnetic_order": "none"}, "notes_on_the_results": {"notes": ["The free electrons' plasma energy is 2.62 eV (3.2 along b, 3.0 at 7° from c and 1.2 nearly perpendicular to the bc plane). The plasmon is given for light polarised in the direction in which the crystal conducts best. That polarisation's ε₁ first rises through zero at 0.99 eV, but with an ε₂ of 6.9 that is too damped to count as a plasmon. The lowest zero that is sharp, or has little loss, is the plasmon at 10.45 eV.", "Up to 8 eV, the mean ε₂ of the transitions between bands has local peaks of 11 at 1.1 eV and 11 at 2.8 eV. For light polarised in the direction in which the crystal conducts best, the ε₂ of the transitions between bands is already over 1 at 0.3 eV, the lowest energy that is looked at, so no onset is given. A clear window, in which it stays under 1 just above the plasmon, is looked for only where the plasmon lies under 5 eV.", "At 633 nm, by axis, ε is 5.6 + 4.7i at 26° from c, 5.7 + 6.7i along b and 9.8 + 12i at 46° from a. Depending on the polarisation, the reflectance runs from 24 to 41%, a contrast of 17 points.", "Between 0.5 and 5 eV, a small sphere of it in water absorbs with its most prominent peak at 1.53 eV, where its cross-section for each volume is 12 μm² per μm³ and ε is −0.19 + 6.7i for the polarisation that absorbs most. By 5 eV that cross-section has risen further, to 58. The sphere's plasmon needs ε₁ near −3.5 and a small ε₂.", "From 0.36 eV to 0.79 eV the crystal is hyperbolic: ε₁ is negative for one polarisation and positive for another, and in both larger in size than ε₂. The loss matters least at 0.46 eV, where ε is −35 + 22i along b and 13 + 8.1i at 31° from a. Its lower end is set by the positive ε₁, and just beyond it ε is 8.7 + 9.0i at 31° from a. Its upper end is set by the negative ε₁, and just beyond it ε is −6.6 + 6.9i along b."]}, "run_times": {"this_property": ["r²SCAN+rVV10 single point with independent-particle optics (7 atoms, 288 k-points, 129 bands, k·p interpolation between the k-points): 35 s on 16 vCPUs (Intel Xeon)."]}}